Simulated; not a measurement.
{"material": "amorphous Be₀.₅Si₀.₅O₁.₂₉N₀.₁₄ on Si", "family": "amorphous insulators on silicon, germanium and other cubic channels", "design": {"channel": "Si", "host": "Be", "guest": "Si", "share": 0.5, "nitrogen": 0.1}, "what": "one periodic stack of amorphous Be₀.₅Si₀.₅O₁.₂₉N₀.₁₄ and Si(001), with two interfaces", "formula": "Be30N10O91Si118", "method": "A stack is periodic, with two abrupt interfaces on Si(001), and has no native oxide, interlayer, hydrogen or fixed charge. The insulator has just enough extra anions to take the electrons of the faces' cut bonds. The insulator was melted and quenched between the faces by the learned potential PET-MAD, with every mass set to 25 u, under restraints that keep the channel whole, its back bonds free of anions, the anions apart and the film unpolarised. Then r²SCAN relaxed it for up to about eight steps at one k-point, with the channel's inner planes held, and lined up the two sides by the potentials at their atoms. The insulator's edges are medians over 6 cells of the glass alone, which PET-MAD quenched and r²SCAN relaxed. They are from PBE0 with 1/ε∞ of exact exchange, in one snapshot of PET-MAD's zero-point and 300 K vibrations. The channel's edges are HSE06's at r²SCAN's lattice, with the valence edge raised as spin–orbit coupling raises r²SCAN's. The code is our DFT code, but for the channel's lattice and spin–orbit shift and the glass's ε∞, which are VASP's.", "check_against_measurements": {"summary": "This method failed its check, against internal photoemission from one group on 12 channels and photoemission from seven groups on silicon. Between channels, a change in the insulator's conduction edge over the channel's valence edge was 0.68 eV off (root mean square), where 0.5 was allowed and predicting no change gives 0.70. A change of insulator was 0.69 eV off for electrons, against 0.64, and 0.87 for holes, against 0.92. Without silica, both were about twice as far off as predicting no change. Against internal photoemission, the conduction edges of insulators other than silica lay 0.5 eV too low on silicon, on average, and 0.5 eV too high on germanium. Barriers for holes were 0.7 eV too high on average, and Al₂O₃'s and HfO₂'s on silicon 0.9 to 2.3 eV too high. Nine of the alloy channels weren't compared, SiGe among them. The channel's gap, which the barrier for electrons subtracts, is unchecked, as are the density, the permittivity and the bonds.", "properties": {}}, "caveats": ["The potential feels no long-range field, and it sets where the ions near the interface end up, and so the interface's dipole. Melting eight pairs again in r²SCAN moved their mean barriers by up to 0.7 eV, and the standard errors leave that out.", "A stack has a gap if r²SCAN gives it over 0.3 eV at its one k-point. The others are averaged in, and the mean is unsound if they are the majority.", "By our own rule, a cell is partly crystallised if its cations' strongest Bragg peak is over half a perfect crystal's. Glassy ones have 0.15 to 0.4 of it, and some lie between.", "The hybrid's gaps of these glasses can miss those of real films by about 2 eV either way. Silica's is 9.9 eV against a measured 8.9 (Afanas'ev and Stesmans, 2000)."], "against_photoemission": "This very pair wasn't compared. In the check's Si₀.₆Hf₀.₄O₂ on Si, the insulator's conduction edge over the channel's valence edge is 0.28 eV above one group's measured value, and the barrier for holes is 1.22 eV above one group's measured value. In the check's SiO₂ on Si, the insulator's conduction edge over the channel's valence edge is 0.11 eV below the median of 3 series of measurements (whose values span 0.2 eV), and the barrier for holes is 1.13 eV above the median of 5 series of measurements (whose values span 0.5 eV). Nitrogen moves the valence edge, and this design may miss by another amount.", "this_stack": {"electron_barrier_ev": 2.845, "hole_barrier_ev": 4.323, "r2scan_gap_at_one_k_point_ev": 1.216}, "mean_of_all_stacks": {"electron_barrier_ev": 2.54, "hole_barrier_ev": 4.624, "percent_with_a_gap": 90.0}, "partly_crystallised": false, "strongest_bragg_peak_of_the_cations": 0.238, "mean_atom_of_the_channel_faces": {"bonds_to_insulator_anions": 2.0, "bonds_to_insulator_cations": 0.062, "bonds_along_the_face": 0.0, "share_with_under_four_bonds": 0.0}, "largest_force_left_ev_angstrom": 0.065, "quench_ps": 14.1, "structure_from_learned_potential": {"lattice_angstrom": [[10.88, 0.0, 0.0], [0.0, 10.88, 0.0], [0.0, 0.0, 31.781]], "sites_fractional": [["Si", 0.9701, 0.9731, 0.4224], ["Si", 0.2686, 0.2835, 0.4301], ["Si", 0.0336, 0.5042, 0.4317], ["Si", 0.2132, 0.738, 0.4323], ["Si", 0.5139, 0.0047, 0.4252], ["Si", 0.7121, 0.2463, 0.4299], ["Si", 0.4696, 0.4957, 0.4312], ["Si", 0.7681, 0.7652, 0.4193], ["Si", 0.1347, 0.3803, 0.3827], ["Si", 0.3677, 0.1249, 0.3892], ["Si", 0.1167, 0.8687, 0.3829], ["Si", 0.3633, 0.6346, 0.3883], ["Si", 0.6114, 0.3858, 0.3865], ["Si", 0.8678, 0.1367, 0.3886], ["Si", 0.6243, 0.8751, 0.3802], ["Si", 0.8822, 0.6107, 0.3874], ["Si", 1.0, 0.2521, 0.3441], ["Si", 0.2475, 0.9989, 0.3439], ["Si", 0.9955, 0.7419, 0.3415], ["Si", 0.2547, 0.5064, 0.3413], ["Si", 0.4954, 0.2482, 0.3439], ["Si", 0.7525, 0.0071, 0.3419], ["Si", 0.4942, 0.7472, 0.3425], ["Si", 0.749, 0.4975, 0.3436], ["Si", 0.125, 0.125, 0.2995], ["Si", 0.375, 0.375, 0.2995], ["Si", 0.125, 0.625, 0.2995], ["Si", 0.375, 0.875, 0.2995], ["Si", 0.625, 0.125, 0.2995], ["Si", 0.875, 0.375, 0.2995], ["Si", 0.625, 0.625, 0.2995], ["Si", 0.875, 0.875, 0.2995], ["Si", 0.0, 0.0, 0.2567], ["Si", 0.25, 0.25, 0.2567], ["Si", 0.0, 0.5, 0.2567], ["Si", 0.25, 0.75, 0.2567], ["Si", 0.5, 0.0, 0.2567], ["Si", 0.75, 0.25, 0.2567], ["Si", 0.5, 0.5, 0.2567], ["Si", 0.75, 0.75, 0.2567], ["Si", 0.125, 0.375, 0.214], ["Si", 0.375, 0.125, 0.214], ["Si", 0.125, 0.875, 0.214], ["Si", 0.375, 0.625, 0.214], ["Si", 0.625, 0.375, 0.214], ["Si", 0.875, 0.125, 0.214], ["Si", 0.625, 0.875, 0.214], ["Si", 0.875, 0.625, 0.214], ["Si", 0.0, 0.25, 0.1712], ["Si", 0.25, 0.0, 0.1712], ["Si", 0.0, 0.75, 0.1712], ["Si", 0.25, 0.5, 0.1712], ["Si", 0.5, 0.25, 0.1712], ["Si", 0.75, 0.0, 0.1712], ["Si", 0.5, 0.75, 0.1712], ["Si", 0.75, 0.5, 0.1712], ["Si", 0.125, 0.125, 0.1284], ["Si", 0.375, 0.375, 0.1284], ["Si", 0.125, 0.625, 0.1284], ["Si", 0.375, 0.875, 0.1284], ["Si", 0.625, 0.125, 0.1284], ["Si", 0.875, 0.375, 0.1284], ["Si", 0.625, 0.625, 0.1284], ["Si", 0.875, 0.875, 0.1284], ["Si", 0.9995, 0.0006, 0.0834], ["Si", 0.2495, 0.2509, 0.0844], ["Si", 0.0029, 0.4992, 0.085], ["Si", 0.2533, 0.7451, 0.0871], ["Si", 0.4998, 0.001, 0.0892], ["Si", 0.7525, 0.2498, 0.0836], ["Si", 0.5005, 0.499, 0.084], ["Si", 0.7517, 0.7511, 0.0855], ["Si", 0.1255, 0.3734, 0.0396], ["Si", 0.3839, 0.1253, 0.0461], ["Si", 0.141, 0.878, 0.0456], ["Si", 0.3679, 0.6182, 0.0414], ["Si", 0.6333, 0.3842, 0.0404], ["Si", 0.8697, 0.1182, 0.0376], ["Si", 0.6201, 0.8789, 0.0467], ["Si", 0.8849, 0.6344, 0.0432], ["Si", 0.978, 0.2675, 0.9985], ["Si", 0.2909, 0.9765, 0.0034], ["Si", 0.0316, 0.7468, 0.0029], ["Si", 0.2201, 0.5227, 0.9945], ["Si", 0.5145, 0.2412, 0.0033], ["Si", 0.7027, 0.0213, 0.9988], ["Si", 0.4842, 0.764, 0.0061], ["Si", 0.7857, 0.4939, 0.9992], ["O", 0.6319, 0.0343, 0.5166], ["O", 0.2516, 0.1303, 0.8855], ["O", 0.7092, 0.6657, 0.6605], ["Be", 0.2817, 0.859, 0.5633], ["O", 0.0868, 0.7542, 0.6739], ["Be", 0.3393, 0.9141, 0.4929], ["O", 0.7392, 0.8563, 0.7501], ["O", 0.3762, 0.3823, 0.4448], ["O", 0.3882, 0.8678, 0.9868], ["Be", 0.8342, 0.5765, 0.822], ["Si", 0.8141, 0.5836, 0.6829], ["O", 0.9855, 0.2516, 0.7253], ["O", 0.2112, 0.5333, 0.8624], ["Be", 0.0493, 0.412, 0.5797], ["O", 0.1861, 0.2453, 0.4706], ["Be", 0.8386, 0.5014, 0.5502], ["O", 0.4247, 0.9198, 0.8335], ["N", 0.506, 0.6965, 0.6094], ["O", 0.9898, 0.992, 0.618], ["O", 0.5203, 0.5671, 0.4732], ["O", 0.1183, 0.3718, 0.5403], ["O", 0.6117, 0.1358, 0.9853], ["O", 0.3016, 0.8609, 0.6715], ["Si", 0.6618, 0.3325, 0.7187], ["O", 0.1315, 0.5286, 0.6993], ["O", 0.5275, 0.3005, 0.694], ["O", 0.5634, 0.6842, 0.972], ["O", 0.8592, 0.8991, 0.8949], ["Si", 0.6839, 0.3812, 0.522], ["Be", 0.0066, 0.0715, 0.6544], ["Si", 0.0133, 0.7542, 0.8063], ["O", 0.3351, 0.9713, 0.5384], ["O", 0.8621, 0.8739, 0.4327], ["Si", 0.2069, 0.7702, 0.6471], ["N", 0.1497, 0.1575, 0.6641], ["Be", 0.578, 0.7936, 0.5774], ["Be", 0.0228, 0.6392, 0.6905], ["O", 0.784, 0.4768, 0.7947], ["O", 0.0563, 0.2645, 0.8674], ["O", 0.2689, 0.2491, 0.823], ["O", 0.8325, 0.3086, 0.8989], ["O", 0.4666, 0.3528, 0.6201], ["Si", 0.6143, 0.7732, 0.7441], ["O", 0.6142, 0.0878, 0.655], ["O", 0.9563, 0.5247, 0.5729], ["Si", 0.9827, 0.0312, 0.5152], ["Si", 0.8976, 0.5636, 0.9132], ["O", 0.9295, 0.5739, 0.6508], ["O", 0.2371, 0.0492, 0.9645], ["N", 0.8866, 0.0561, 0.7686], ["O", 0.2613, 0.4783, 0.7803], ["Si", 0.8289, 0.2618, 0.598], ["Si", 0.7157, 0.8889, 0.9089], ["O", 0.3524, 0.8811, 0.7541], ["Si", 0.5468, 0.0106, 0.8395], ["Be", 0.7107, 0.5101, 0.7543], ["O", 0.5832, 0.7657, 0.5258], ["Si", 0.3721, 0.6341, 0.5883], ["Be", 0.6684, 0.3997, 0.8057], ["Si", 0.7271, 0.0101, 0.5581], ["O", 0.2101, 0.3016, 0.74], ["O", 0.4723, 0.9368, 0.47], ["N", 0.5261, 0.7946, 0.6993], ["Be", 0.3076, 0.0791, 0.654], ["O", 0.689, 0.6455, 0.746], ["O", 0.1211, 0.6342, 0.984], ["O", 0.0924, 0.0488, 0.8245], ["O", 0.8292, 0.5323, 0.8685], ["Be", 0.7616, 0.3974, 0.8728], ["O", 0.3142, 0.7055, 0.8134], ["Be", 0.5619, 0.9073, 0.5089], ["Be", 0.1468, 0.1751, 0.8475], ["O", 0.7515, 0.4569, 0.7055], ["Si", 0.359, 0.2137, 0.8632], ["Si", 0.1239, 0.1962, 0.7164], ["O", 0.9997, 0.4035, 0.469], ["O", 0.6071, 0.3987, 0.7614], ["O", 0.4033, 0.3399, 0.8882], ["Be", 0.951, 0.6308, 0.6044], ["Si", 0.0323, 0.0118, 0.7771], ["O", 0.4344, 0.3141, 0.9693], ["Si", 0.9769, 0.3046, 0.9064], ["O", 0.7045, 0.7177, 0.4616], ["O", 0.3543, 0.2317, 0.5588], ["O", 0.6144, 0.1173, 0.4397], ["Be", 0.7526, 0.9838, 0.7755], ["O", 0.7928, 0.3604, 0.5595], ["Si", 0.4276, 0.3545, 0.57], ["Si", 0.0384, 0.8867, 0.589], ["O", 0.3168, 0.4244, 0.6818], ["N", 0.2647, 0.6293, 0.6311], ["O", 0.8986, 0.6532, 0.7194], ["Si", 0.6363, 0.6264, 0.9321], ["Be", 0.531, 0.4165, 0.8814], ["O", 0.6349, 0.379, 0.8512], ["Be", 0.1631, 0.4975, 0.9048], ["Be", 0.8197, 0.724, 0.7541], ["Be", 0.5475, 0.0196, 0.619], ["O", 0.9839, 0.838, 0.9652], ["O", 0.0761, 0.9504, 0.5439], ["O", 0.3941, 0.0568, 0.6155], ["O", 0.7165, 0.9368, 0.9569], ["Be", 0.741, 0.1554, 0.6661], ["O", 0.0405, 0.8615, 0.7726], ["O", 0.7603, 0.2817, 0.6414], ["O", 0.5498, 0.5265, 0.9099], ["O", 0.5335, 0.7628, 0.7864], ["O", 0.092, 0.6317, 0.7978], ["O", 0.8803, 0.3798, 0.9913], ["O", 0.9764, 0.6867, 0.9091], ["Be", 0.6426, 0.1445, 0.4882], ["O", 0.6367, 0.017, 0.8003], ["O", 0.9894, 0.1817, 0.5146], ["N", 0.7243, 0.1977, 0.7214], ["O", 0.2603, 0.8225, 0.4698], ["O", 0.8712, 0.7049, 0.8025], ["O", 0.1318, 0.0709, 0.7446], ["O", 0.1866, 0.8551, 0.6036], ["N", 0.7196, 0.5349, 0.5205], ["Si", 0.2241, 0.5858, 0.8157], ["O", 0.0278, 0.0009, 0.4679], ["Be", 0.3674, 0.3795, 0.9358], ["Be", 0.0955, 0.2691, 0.6315], ["O", 0.7726, 0.1369, 0.5786], ["Be", 0.0902, 0.9462, 0.8567], ["N", 0.6289, 0.9283, 0.5878], ["O", 0.409, 0.05, 0.6965], ["O", 0.9662, 0.7609, 0.5898], ["Be", 0.2168, 0.4483, 0.7303], ["O", 0.5173, 0.5411, 0.6764], ["O", 0.5519, 0.349, 0.5417], ["Si", 0.6313, 0.6432, 0.4976], ["O", 0.0149, 0.4597, 0.9157], ["O", 0.2533, 0.4703, 0.9448], ["O", 0.8501, 0.9738, 0.5297], ["O", 0.0942, 0.9495, 0.9052], ["O", 0.1436, 0.4052, 0.6238], ["O", 0.8839, 0.09, 0.6791], ["N", 0.7076, 0.2774, 0.4826], ["Si", 0.4002, 0.8175, 0.7976], ["Si", 0.8706, 0.1516, 0.7266], ["O", 0.9778, 0.2746, 0.6031], ["O", 0.326, 0.7313, 0.5542], ["O", 0.1217, 0.6217, 0.4465], ["Be", 0.3582, 0.0924, 0.5681], ["Be", 0.2516, 0.3336, 0.7857], ["Si", 0.4591, 0.409, 0.6659], ["Si", 0.2082, 0.5016, 0.6552], ["Si", 0.4023, 0.8977, 0.706], ["Be", 0.526, 0.1354, 0.6867], ["O", 0.3741, 0.4958, 0.5673], ["O", 0.4814, 0.1425, 0.8502], ["O", 0.6231, 0.97, 0.8813], ["O", 0.0449, 0.816, 0.8509], ["Be", 0.193, 0.0468, 0.9212], ["O", 0.0184, 0.2331, 0.9496], ["Si", 0.9853, 0.8388, 0.9133], ["N", 0.7764, 0.5598, 0.9488], ["Si", 0.5589, 0.6796, 0.6589], ["Si", 0.0742, 0.3011, 0.5002], ["O", 0.6751, 0.745, 0.9036]]}, "structure_after_r2scan": {"lattice_angstrom": [[10.88, 0.0, 0.0], [0.0, 10.88, 0.0], [0.0, 0.0, 31.781]], "sites_fractional": [["Si", 0.9686, 0.97, 0.4222], ["Si", 0.2697, 0.2811, 0.4288], ["Si", 0.0352, 0.5032, 0.4309], ["Si", 0.2136, 0.7357, 0.4315], ["Si", 0.5163, 0.0019, 0.4237], ["Si", 0.7126, 0.2419, 0.4291], ["Si", 0.4699, 0.4915, 0.4307], ["Si", 0.7683, 0.7636, 0.4186], ["Si", 0.1355, 0.3788, 0.3822], ["Si", 0.3679, 0.1222, 0.389], ["Si", 0.116, 0.8675, 0.383], ["Si", 0.3645, 0.6328, 0.3887], ["Si", 0.6125, 0.3834, 0.3865], ["Si", 0.8688, 0.1349, 0.3886], ["Si", 0.6258, 0.8724, 0.3791], ["Si", 0.8826, 0.609, 0.3876], ["Si", 0.0, 0.2513, 0.3436], ["Si", 0.2466, 0.9976, 0.3435], ["Si", 0.9951, 0.741, 0.3414], ["Si", 0.255, 0.5062, 0.341], ["Si", 0.4953, 0.2471, 0.3437], ["Si", 0.753, 0.0065, 0.3415], ["Si", 0.4936, 0.7456, 0.3421], ["Si", 0.7489, 0.4973, 0.3434], ["Si", 0.125, 0.125, 0.2995], ["Si", 0.375, 0.375, 0.2995], ["Si", 0.125, 0.625, 0.2995], ["Si", 0.375, 0.875, 0.2995], ["Si", 0.625, 0.125, 0.2995], ["Si", 0.875, 0.375, 0.2995], ["Si", 0.625, 0.625, 0.2995], ["Si", 0.875, 0.875, 0.2995], ["Si", 0.0, 0.0, 0.2567], ["Si", 0.25, 0.25, 0.2567], ["Si", 0.0, 0.5, 0.2567], ["Si", 0.25, 0.75, 0.2567], ["Si", 0.5, 0.0, 0.2567], ["Si", 0.75, 0.25, 0.2567], ["Si", 0.5, 0.5, 0.2567], ["Si", 0.75, 0.75, 0.2567], ["Si", 0.125, 0.375, 0.214], ["Si", 0.375, 0.125, 0.214], ["Si", 0.125, 0.875, 0.214], ["Si", 0.375, 0.625, 0.214], ["Si", 0.625, 0.375, 0.214], ["Si", 0.875, 0.125, 0.214], ["Si", 0.625, 0.875, 0.214], ["Si", 0.875, 0.625, 0.214], ["Si", 0.0, 0.25, 0.1712], ["Si", 0.25, 0.0, 0.1712], ["Si", 0.0, 0.75, 0.1712], ["Si", 0.25, 0.5, 0.1712], ["Si", 0.5, 0.25, 0.1712], ["Si", 0.75, 0.0, 0.1712], ["Si", 0.5, 0.75, 0.1712], ["Si", 0.75, 0.5, 0.1712], ["Si", 0.125, 0.125, 0.1284], ["Si", 0.375, 0.375, 0.1284], ["Si", 0.125, 0.625, 0.1284], ["Si", 0.375, 0.875, 0.1284], ["Si", 0.625, 0.125, 0.1284], ["Si", 0.875, 0.375, 0.1284], ["Si", 0.625, 0.625, 0.1284], ["Si", 0.875, 0.875, 0.1284], ["Si", 0.9993, 0.0005, 0.0837], ["Si", 0.25, 0.2502, 0.0845], ["Si", 0.0035, 0.4981, 0.0851], ["Si", 0.2537, 0.7444, 0.0873], ["Si", 0.5001, 0.0005, 0.0889], ["Si", 0.7524, 0.2499, 0.0833], ["Si", 0.5006, 0.4987, 0.0841], ["Si", 0.7514, 0.7512, 0.0858], ["Si", 0.126, 0.3723, 0.0391], ["Si", 0.3828, 0.1246, 0.0457], ["Si", 0.1412, 0.8781, 0.0461], ["Si", 0.3678, 0.6171, 0.0412], ["Si", 0.632, 0.3839, 0.0399], ["Si", 0.8692, 0.1168, 0.0369], ["Si", 0.6205, 0.8773, 0.0463], ["Si", 0.8834, 0.6325, 0.0437], ["Si", 0.9775, 0.2678, 0.9984], ["Si", 0.291, 0.9745, 0.0034], ["Si", 0.0317, 0.7439, 0.0052], ["Si", 0.2189, 0.5229, 0.9946], ["Si", 0.5136, 0.2402, 0.0032], ["Si", 0.701, 0.0208, 0.9986], ["Si", 0.4835, 0.7632, 0.0062], ["Si", 0.7861, 0.4928, 0.9993], ["O", 0.6372, 0.0257, 0.5157], ["O", 0.2517, 0.1249, 0.8851], ["O", 0.7141, 0.6615, 0.6592], ["Be", 0.2866, 0.852, 0.5618], ["O", 0.0926, 0.7506, 0.6733], ["Be", 0.3434, 0.9096, 0.4915], ["O", 0.7435, 0.8546, 0.7492], ["O", 0.3756, 0.3797, 0.4449], ["O", 0.3885, 0.8669, 0.9864], ["Be", 0.8385, 0.5766, 0.8215], ["Si", 0.8195, 0.5808, 0.6816], ["O", 0.991, 0.2498, 0.7243], ["O", 0.2088, 0.5312, 0.861], ["Be", 0.0529, 0.4062, 0.5786], ["O", 0.1864, 0.2416, 0.4693], ["Be", 0.8434, 0.4959, 0.5489], ["O", 0.4284, 0.9163, 0.8319], ["N", 0.5109, 0.6908, 0.6084], ["O", 0.9938, 0.9841, 0.6185], ["O", 0.521, 0.5604, 0.4734], ["O", 0.1219, 0.3648, 0.5396], ["O", 0.6102, 0.1348, 0.9848], ["O", 0.3063, 0.8584, 0.6699], ["Si", 0.6657, 0.3312, 0.7184], ["O", 0.136, 0.5244, 0.6988], ["O", 0.5317, 0.2971, 0.6939], ["O", 0.5614, 0.6834, 0.9716], ["O", 0.8597, 0.8971, 0.8952], ["Si", 0.6874, 0.3758, 0.5211], ["Be", 0.0104, 0.0664, 0.6543], ["Si", 0.021, 0.7504, 0.8031], ["O", 0.3414, 0.9645, 0.5376], ["O", 0.8597, 0.8728, 0.434], ["Si", 0.2118, 0.7658, 0.646], ["N", 0.1544, 0.1519, 0.6636], ["Be", 0.5815, 0.789, 0.5765], ["Be", 0.0282, 0.6358, 0.6897], ["O", 0.7875, 0.4759, 0.7946], ["O", 0.0588, 0.2631, 0.8676], ["O", 0.2687, 0.2446, 0.8225], ["O", 0.8337, 0.3106, 0.8979], ["O", 0.4709, 0.3443, 0.62], ["Si", 0.6193, 0.7706, 0.7431], ["O", 0.6194, 0.0844, 0.655], ["O", 0.9604, 0.5189, 0.5722], ["Si", 0.986, 0.0288, 0.5147], ["Si", 0.8986, 0.566, 0.9133], ["O", 0.9353, 0.5715, 0.6498], ["O", 0.2344, 0.0443, 0.9642], ["N", 0.8893, 0.056, 0.7683], ["O", 0.2666, 0.4727, 0.7797], ["Si", 0.8329, 0.2564, 0.5966], ["Si", 0.7149, 0.8884, 0.9082], ["O", 0.3551, 0.8735, 0.7528], ["Si", 0.5484, 0.0093, 0.8377], ["Be", 0.7167, 0.5085, 0.7537], ["O", 0.5865, 0.7609, 0.5251], ["Si", 0.3769, 0.6277, 0.5876], ["Be", 0.6713, 0.3992, 0.8054], ["Si", 0.731, 0.0036, 0.5577], ["O", 0.2149, 0.2976, 0.7392], ["O", 0.4759, 0.9319, 0.4685], ["N", 0.5306, 0.7896, 0.6982], ["Be", 0.313, 0.0703, 0.6533], ["O", 0.6947, 0.6434, 0.745], ["O", 0.1204, 0.6347, 0.9836], ["O", 0.0916, 0.0432, 0.8248], ["O", 0.831, 0.5359, 0.8683], ["Be", 0.7622, 0.4011, 0.8728], ["O", 0.3206, 0.6994, 0.8127], ["Be", 0.5671, 0.8998, 0.5063], ["Be", 0.1458, 0.1703, 0.8476], ["O", 0.7565, 0.4545, 0.7048], ["Si", 0.3585, 0.2099, 0.8628], ["Si", 0.1286, 0.1921, 0.7156], ["O", 0.0013, 0.4032, 0.4688], ["O", 0.6114, 0.3985, 0.7607], ["O", 0.4029, 0.3368, 0.8876], ["Be", 0.9569, 0.6261, 0.603], ["Si", 0.0344, 0.0092, 0.7767], ["O", 0.4334, 0.3107, 0.9684], ["Si", 0.9778, 0.3056, 0.9061], ["O", 0.7014, 0.7135, 0.4602], ["O", 0.3592, 0.2242, 0.5587], ["O", 0.6168, 0.1125, 0.4395], ["Be", 0.7546, 0.9837, 0.7739], ["O", 0.7983, 0.3556, 0.5583], ["Si", 0.4323, 0.3472, 0.5698], ["Si", 0.0436, 0.8828, 0.588], ["O", 0.3211, 0.4192, 0.6809], ["N", 0.2693, 0.6244, 0.6306], ["O", 0.9035, 0.6507, 0.7182], ["Si", 0.6355, 0.6261, 0.932], ["Be", 0.5312, 0.4146, 0.8811], ["O", 0.636, 0.3802, 0.8507], ["Be", 0.1635, 0.4991, 0.9044], ["Be", 0.8252, 0.7222, 0.753], ["Be", 0.5546, 0.0132, 0.619], ["O", 0.9773, 0.8372, 0.9685], ["O", 0.0814, 0.9518, 0.544], ["O", 0.4008, 0.0494, 0.615], ["O", 0.7137, 0.9382, 0.9559], ["Be", 0.7454, 0.1537, 0.6655], ["O", 0.0414, 0.8598, 0.7696], ["O", 0.7651, 0.2785, 0.6401], ["O", 0.5507, 0.5245, 0.9096], ["O", 0.5385, 0.7592, 0.7853], ["O", 0.0994, 0.6283, 0.793], ["O", 0.8801, 0.3795, 0.9901], ["O", 0.9784, 0.6898, 0.9096], ["Be", 0.6464, 0.1379, 0.4879], ["O", 0.6363, 0.0167, 0.7979], ["O", 0.9894, 0.1792, 0.5134], ["N", 0.73, 0.1977, 0.7208], ["O", 0.2613, 0.8189, 0.4696], ["O", 0.878, 0.7019, 0.8009], ["O", 0.1352, 0.0691, 0.7448], ["O", 0.1916, 0.85, 0.6024], ["N", 0.7229, 0.53, 0.5197], ["Si", 0.2271, 0.582, 0.8143], ["O", 0.0294, 0.9961, 0.4675], ["Be", 0.3663, 0.3781, 0.9354], ["Be", 0.1, 0.2629, 0.6306], ["O", 0.7735, 0.1329, 0.5774], ["Be", 0.0904, 0.9366, 0.8563], ["N", 0.6347, 0.922, 0.588], ["O", 0.4143, 0.0448, 0.6963], ["O", 0.973, 0.7559, 0.5879], ["Be", 0.2199, 0.4442, 0.73], ["O", 0.5221, 0.5364, 0.6754], ["O", 0.5578, 0.3427, 0.5425], ["Si", 0.6329, 0.6374, 0.4966], ["O", 0.0154, 0.4611, 0.9151], ["O", 0.2534, 0.4713, 0.9445], ["O", 0.8556, 0.9682, 0.5303], ["O", 0.0919, 0.9424, 0.9052], ["O", 0.1467, 0.4001, 0.6234], ["O", 0.8879, 0.0879, 0.6787], ["N", 0.7096, 0.2715, 0.4821], ["Si", 0.4046, 0.8123, 0.7966], ["Si", 0.8756, 0.1503, 0.7261], ["O", 0.982, 0.2673, 0.6022], ["O", 0.3301, 0.7239, 0.5535], ["O", 0.1224, 0.6197, 0.4464], ["Be", 0.3649, 0.0842, 0.5676], ["Be", 0.2558, 0.3285, 0.7849], ["Si", 0.4633, 0.4043, 0.6652], ["Si", 0.2123, 0.4967, 0.6545], ["Si", 0.4065, 0.892, 0.7051], ["Be", 0.5292, 0.1316, 0.6861], ["O", 0.3784, 0.4883, 0.5675], ["O", 0.4814, 0.1401, 0.849], ["O", 0.6268, 0.9694, 0.879], ["O", 0.0587, 0.8067, 0.8473], ["Be", 0.1918, 0.042, 0.9208], ["O", 0.0183, 0.2338, 0.9493], ["Si", 0.9814, 0.8399, 0.9175], ["N", 0.7764, 0.5607, 0.9486], ["Si", 0.5638, 0.6748, 0.6577], ["Si", 0.0755, 0.2982, 0.4988], ["O", 0.6729, 0.7452, 0.9033]]}, "definitions": "The barrier for holes is the channel's valence edge less the insulator's, and that for electrons is the insulator's conduction edge less the channel's. By our own rule, the glass's valence edge passes over one filled level for every 20 anions, which in oxides usually puts it 0.2 to 0.7 eV under the highest, and with nitrogen can put it further. Its conduction edge passes over up to as many empty levels that are spread over fewer than ten atoms.", "run_times": ["r²SCAN and HSE06 on the channel's crystal in our DFT code (8 atoms): 26 s on 16 vCPUs (Intel Xeon).", "melt, quench and vibrations of the glass with PET-MAD, 6 runs (131 atoms): 1,897 to 3,023 s each on 4 vCPUs (AMD EPYC, Intel Xeon).", "r²SCAN relaxation of the glass in our DFT code, 6 runs (131 atoms): 101 to 487 s each on 16 vCPUs (AMD EPYC, Intel Xeon).", "levels of the glass in our DFT code, once with HSE06 and twice with dielectric-dependent PBE0, 6 runs (131 atoms): 268 to 465 s each on 16 vCPUs (AMD EPYC, Intel Xeon).", "melt and quench of the insulator on the channel with PET-MAD, 10 runs (249 atoms): 627 to 3,431 s each on 16 vCPUs (AMD EPYC, Intel Xeon).", "r²SCAN relaxation of the stack in our DFT code, 10 runs (249 atoms): 78 to 271 s each on 16 vCPUs (AMD EPYC, Intel Xeon)."]}